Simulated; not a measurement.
{"series": "Core levels after a step on Si(100)-(2×1), with one H on each dimer atom: a precursor of Si binds at Si–H and loses OMe as MeOH", "what_changes": "the rest of the precursor", "about": "These values are gathered from the members' own records, and the series may have further members that aren't given here. A pair of members is compared in the methods that have both. The methods disagree on it if two put it in opposite orders, each by more than any stated margin, and it's otherwise too close to tell if one is within that margin. Signs are counted likewise. A percentage is null where the mean size is within the margin. Agreement between methods doesn't show that they're right.", "quantities": [{"quantity": "Si 2p3/2 binding energy from the clean face's vacuum level, in eV", "methods_and_checks": ["Plane-wave PAW DFT in VASP 6.6.1, as the difference of total energies with and without a core hole, corrected on a surface for the hole's periodic images. Each functional takes the same structure, which r²SCAN+rVV10 in our DFT code relaxed, mostly from a learned potential's proposal. Each element's binding energies are tied to one measured line, so the functionals' agreement on their size shows little, and it's their changes between members that test them. The runs have a frozen core, and on our test molecules r²SCAN's 2p shifts of Al, Si, P and S were on average 6 to 7% larger than all-electron PySCF's, by up to 0.6 eV, and some metals' were off by as large a share or more. A small shift whose initial- and final-state parts nearly cancel can be off by a larger one. A member with unlike atoms of an element gives the sort that its note names. Unless the quantity names an element, that atom can be of another element from one member to the next, as the one that binds comes first. Outside metals each face has its own zero, its vacuum level, so a change of binding energy between faces includes that of their potentials, and spectra wouldn't show it as it stands. Members can differ in their site and coverage, and their own records have the known errors."], "members": [{"member": "Si(nPr)(OMe)₃", "note": "2p3/2 of Si in C5H13O2Si, bonded to 2 O and C, and to Si of the surface; its sort is unchecked against measurements", "r²SCAN": 105.51, "HSE06": 105.54, "PBEsol": 105.45}, {"member": "SiPh(OMe)₃", "note": "2p3/2 of Si in C8H11O2Si, bonded to 2 O and C, and to Si of the surface; its sort is unchecked against measurements", "r²SCAN": 105.57, "HSE06": 105.62, "PBEsol": 105.5}], "agreement": {"margin": 0.1, "all methods": {"on_each_member's_sign": {"agree": 2, "disagree": 0}, "on_each_pair's_order": {"agree": 0, "disagree": 0, "too_close_to_tell": 1}}, "HSE06 against r²SCAN": {"on_each_member's_sign": {"agree": 2, "disagree": 0}, "on_each_pair's_order": {"agree": 0, "disagree": 0, "too_close_to_tell": 1}, "mean_difference": 0.04, "mean_absolute_difference_as_percent_of_the_mean_size": 0.0, "mean_absolute_difference_in_changes_between_members_as_percent_of_their_mean_size": null}, "PBEsol against r²SCAN": {"on_each_member's_sign": {"agree": 2, "disagree": 0}, "on_each_pair's_order": {"agree": 0, "disagree": 0, "too_close_to_tell": 1}, "mean_difference": -0.065, "mean_absolute_difference_as_percent_of_the_mean_size": 0.1, "mean_absolute_difference_in_changes_between_members_as_percent_of_their_mean_size": null}}}, {"quantity": "O 1s binding energy from the clean face's vacuum level, in eV", "methods_and_checks": ["Plane-wave PAW DFT in VASP 6.6.1, as the difference of total energies with and without a core hole, corrected on a surface for the hole's periodic images. Each functional takes the same structure, which r²SCAN+rVV10 in our DFT code relaxed, mostly from a learned potential's proposal. Each element's binding energies are tied to one measured line, so the functionals' agreement on their size shows little, and it's their changes between members that test them. The runs have a frozen core, and on our test molecules r²SCAN's 2p shifts of Al, Si, P and S were on average 6 to 7% larger than all-electron PySCF's, by up to 0.6 eV, and some metals' were off by as large a share or more. A small shift whose initial- and final-state parts nearly cancel can be off by a larger one. A member with unlike atoms of an element gives the sort that its note names. Unless the quantity names an element, that atom can be of another element from one member to the next, as the one that binds comes first. Outside metals each face has its own zero, its vacuum level, so a change of binding energy between faces includes that of their potentials, and spectra wouldn't show it as it stands. Members can differ in their site and coverage, and their own records have the known errors."], "members": [{"member": "Si(nPr)(OMe)₃", "note": "1s of O in C5H13O2Si, bonded to C and Si; its sort is unchecked against measurements", "r²SCAN": 536.71, "HSE06": 536.66, "PBEsol": 536.75}, {"member": "SiPh(OMe)₃", "note": "1s of O in C8H11O2Si, bonded to C and Si; its sort is unchecked against measurements", "r²SCAN": 536.77, "HSE06": 536.73, "PBEsol": 536.82}], "agreement": {"margin": 0.1, "all methods": {"on_each_member's_sign": {"agree": 2, "disagree": 0}, "on_each_pair's_order": {"agree": 0, "disagree": 0, "too_close_to_tell": 1}}, "HSE06 against r²SCAN": {"on_each_member's_sign": {"agree": 2, "disagree": 0}, "on_each_pair's_order": {"agree": 0, "disagree": 0, "too_close_to_tell": 1}, "mean_difference": -0.045, "mean_absolute_difference_as_percent_of_the_mean_size": 0.0, "mean_absolute_difference_in_changes_between_members_as_percent_of_their_mean_size": null}, "PBEsol against r²SCAN": {"on_each_member's_sign": {"agree": 2, "disagree": 0}, "on_each_pair's_order": {"agree": 0, "disagree": 0, "too_close_to_tell": 1}, "mean_difference": 0.045, "mean_absolute_difference_as_percent_of_the_mean_size": 0.0, "mean_absolute_difference_in_changes_between_members_as_percent_of_their_mean_size": null}}}, {"quantity": "C 1s binding energy from the clean face's vacuum level, in eV", "methods_and_checks": ["Plane-wave PAW DFT in VASP 6.6.1, as the difference of total energies with and without a core hole, corrected on a surface for the hole's periodic images. Each functional takes the same structure, which r²SCAN+rVV10 in our DFT code relaxed, mostly from a learned potential's proposal. Each element's binding energies are tied to one measured line, so the functionals' agreement on their size shows little, and it's their changes between members that test them. The runs have a frozen core, and on our test molecules r²SCAN's 2p shifts of Al, Si, P and S were on average 6 to 7% larger than all-electron PySCF's, by up to 0.6 eV, and some metals' were off by as large a share or more. A small shift whose initial- and final-state parts nearly cancel can be off by a larger one. A member with unlike atoms of an element gives the sort that its note names. Unless the quantity names an element, that atom can be of another element from one member to the next, as the one that binds comes first. Outside metals each face has its own zero, its vacuum level, so a change of binding energy between faces includes that of their potentials, and spectra wouldn't show it as it stands. Members can differ in their site and coverage, and their own records have the known errors."], "members": [{"member": "Si(nPr)(OMe)₃", "note": "1s of C in C5H13O2Si, bonded to 3 H and O; its sort is unchecked against measurements", "r²SCAN": 290.91, "HSE06": 290.92, "PBEsol": 290.79}, {"member": "SiPh(OMe)₃", "note": "1s of C in C8H11O2Si, bonded to 3 H and O; its sort is unchecked against measurements", "r²SCAN": 291.19, "HSE06": 291.21, "PBEsol": 291.08}], "agreement": {"margin": 0.1, "all methods": {"on_each_member's_sign": {"agree": 2, "disagree": 0}, "on_each_pair's_order": {"agree": 1, "disagree": 0}}, "HSE06 against r²SCAN": {"on_each_member's_sign": {"agree": 2, "disagree": 0}, "on_each_pair's_order": {"agree": 1, "disagree": 0}, "mean_difference": 0.015, "mean_absolute_difference_as_percent_of_the_mean_size": 0.0, "mean_absolute_difference_in_changes_between_members_as_percent_of_their_mean_size": 3.6}, "PBEsol against r²SCAN": {"on_each_member's_sign": {"agree": 2, "disagree": 0}, "on_each_pair's_order": {"agree": 1, "disagree": 0}, "mean_difference": -0.115, "mean_absolute_difference_as_percent_of_the_mean_size": 0.0, "mean_absolute_difference_in_changes_between_members_as_percent_of_their_mean_size": 3.6}}}, {"quantity": "shift from the substrate's own line, of a surface atom that the species has changed, in eV", "methods_and_checks": ["Plane-wave PAW DFT in VASP 6.6.1, as the difference of total energies with and without a core hole, corrected on a surface for the hole's periodic images. Each functional takes the same structure, which r²SCAN+rVV10 in our DFT code relaxed, mostly from a learned potential's proposal. Each element's binding energies are tied to one measured line, so the functionals' agreement on their size shows little, and it's their changes between members that test them. The runs have a frozen core, and on our test molecules r²SCAN's 2p shifts of Al, Si, P and S were on average 6 to 7% larger than all-electron PySCF's, by up to 0.6 eV, and some metals' were off by as large a share or more. A small shift whose initial- and final-state parts nearly cancel can be off by a larger one. A member with unlike atoms of an element gives the sort that its note names. Unless the quantity names an element, that atom can be of another element from one member to the next, as the one that binds comes first. Outside metals each face has its own zero, its vacuum level, so a change of binding energy between faces includes that of their potentials, and spectra wouldn't show it as it stands. Members can differ in their site and coverage, and their own records have the known errors."], "members": [{"member": "Si(nPr)(OMe)₃", "note": "2p3/2 of surface Si bonded to 3 Si, and to Si of the species; its sort is unchecked against measurements", "r²SCAN": -0.04, "HSE06": -0.02, "PBEsol": -0.03}, {"member": "SiPh(OMe)₃", "note": "2p3/2 of surface Si bonded to 3 Si, and to Si of the species; its sort is unchecked against measurements", "r²SCAN": -0.06, "HSE06": -0.04, "PBEsol": -0.05}], "agreement": {"margin": 0.1, "all methods": {"on_each_member's_sign": {"agree": 0, "disagree": 0, "too_close_to_tell": 2}, "on_each_pair's_order": {"agree": 0, "disagree": 0, "too_close_to_tell": 1}}, "HSE06 against r²SCAN": {"on_each_member's_sign": {"agree": 0, "disagree": 0, "too_close_to_tell": 2}, "on_each_pair's_order": {"agree": 0, "disagree": 0, "too_close_to_tell": 1}, "mean_difference": 0.02, "mean_absolute_difference_as_percent_of_the_mean_size": null, "mean_absolute_difference_in_changes_between_members_as_percent_of_their_mean_size": null}, "PBEsol against r²SCAN": {"on_each_member's_sign": {"agree": 0, "disagree": 0, "too_close_to_tell": 2}, "on_each_pair's_order": {"agree": 0, "disagree": 0, "too_close_to_tell": 1}, "mean_difference": 0.01, "mean_absolute_difference_as_percent_of_the_mean_size": null, "mean_absolute_difference_in_changes_between_members_as_percent_of_their_mean_size": null}}}]}